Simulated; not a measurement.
{"formula": "SnO", "space_group": "P4/nmm", "property": "point defect", "of": {"defect": "interstitial H"}, "method": {"name": "HSE06 supercell at one k-point, with the atoms relaxed from where r²SCAN+rVV10 left them after a search in PBEsol, and corrected for its size, with r²SCAN+rVV10's changes of energy in a larger supercell of 100 atoms", "program": "VASP 6.6.1, with our DFT code for the band gap and the permittivities, and pydefect 0.10.1 for the correction", "known_error": "Hydrogen's levels were 0.09 eV from measured ones on average in eight semiconductors; those tests had no larger supercell, no relaxation in the hybrid and no host whose gap r²SCAN closes."}, "notes": ["Charges from +1 to −1 were calculated, in a supercell of 48 atoms whose images lie 9.7 Å apart. There, at one mean-value k-point, away from Γ, VASP relaxed eleven defect structures with PBEsol, and then, with r²SCAN+rVV10, the best at each charge that the defect held. A relaxation stops, often at its first step in the second functional, once it is predicted to gain under 4 meV more in the first or 8 meV in the second, and that gain is counted. One that runs out of steps may have up to 50 meV left. The size correction (after Kumagai and Oba) uses a static permittivity of 12 to 22 by axis, from our DFT code's perturbation theory with r²SCAN. That functional gives this crystal next to no gap, so the permittivity is a rough one, from a coarse k-mesh that avoids the points of high symmetry.", "A shallow level's depth isn't the hybrid's own, since the model takes its mass and permittivity from the study in r²SCAN.", "The values leave out spin–orbit coupling."], "caution": "Some of these results are doubtful; see the notes after them.", "structure": {"origin_choice": 2, "cell": {"a": 3.794, "c": 4.767}, "sites": [["Sn", "2c", 0.25, 0.25, 0.2403], ["O", "2a", 0.75, 0.25, 0]], "relaxed_in": "r²SCAN+rVV10", "starting_structure": "a measured one from the Crystallography Open Database"}, "values": {"host_band_gap_eV": 0.31, "stable_charges": [1, 0], "transition_levels": [{"charges": "+1/0", "above_valence_band_eV": 0.3, "below_conduction_band_eV": 0.01, "kind": "shallow donor"}]}, "ground_state": {"method": "r²SCAN+rVV10", "program": "our DFT code", "energy_above_hull_meV_per_atom": 39, "magnetic_order": "none"}, "notes_on_the_results": {"notes": ["VASP then relaxed the perfect cell and three of the defect's structures in HSE06, on the same lattice but without dispersion forces. The perfect cell's atoms moved by up to 0.01 Å, which gained 0.02 eV, and the defect's structures were given the same moves beforehand. The valence-band top is the perfect cell's highest level, moved by r²SCAN's step from its k-point to the true top. The gap of 0.31 eV is HSE06's by our DFT code on r²SCAN's structure, plus the 0.04 eV by which relaxing widened it at the cell's k-point.", "With r²SCAN+rVV10, VASP also relaxed the states that are stable or nearly so in a larger supercell, of 100 atoms whose images lie 12.3 Å apart, and corrected them likewise. That changed their energies by +0.01 eV at +1. HSE06 wasn't run in that cell, and its energies at those charges are given the same changes.", "As the Fermi level rises through the gap, the defect's charge goes from +1 to 0. (+1/0) is shallow: no deeper state of its electron was found, and a hydrogen-like model with a calculated band mass of 0.28 free-electron masses binds it by roughly 0.011 eV. No negative state was found to be stable in the gap (though the crossing (+1/−1) lies only 0.32 eV inside the conduction band).", "Counting from the valence-band top, the study from r²SCAN+rVV10's energies, in HSE06's gap of 0.27 eV on r²SCAN's structure, has (+1/0) shallow, about 0.011 eV from the conduction-band bottom by a hydrogen-like model.", "At a charge of +1, it has 1 O at 0.99 Å, and one O atom has moved 0.7 Å towards it.", "At a charge of −1 it can rearrange, but the best such structure that was found misses being stable by 0.66 eV where it comes nearest: it has 4 Sn at 2.16 to 2.30 Å and 2 O at 2.42 to 2.47 Å.", "The defect's own relaxation in HSE06 gained 0.01 eV at +1, 0.03 eV at 0 and 0.01 eV at −1.", "From H₂ gas at 1000 K and 1 bar, whatever else that would form, H⁺ costs 1.60 eV with the Fermi level at the valence-band top.", "With so narrow a gap in r²SCAN the bands are far from parabolic, so the band mass is rough, and so is a shallow level's depth. Only the nearest neighbours are listed, so longer bonds may be left out.", "In r²SCAN+rVV10 the crystal's bands meet or nearly do, so its step to the valence-band top is rough.", "The remaining notes are on the crystal's structure and ground state.", "Only estimates put some other structures of this formula higher, so one may still be lower. They rest partly on a stored DFT result in our DFT code's r²SCAN+rVV10, and partly on structures that a learned potential relaxed, and DFT didn't.", "The ground state's bands, in r²SCAN+rVV10, touch or overlap only slightly, and that functional can close a real gap."]}, "run_times": {"this_property": ["Our DFT code, r²SCAN single point, 2 runs (4 atoms): 3 s (150 k-points) and 3 s (588 k-points) on 4 vCPUs (AMD EPYC).", "Our DFT code, r²SCAN single point with band energies, 3 runs (4 atoms): from 3 s (320 k-points, bands at 12 k-points) to 4 s (320 k-points, bands at 175 k-points) on 4 vCPUs (AMD EPYC), summing to 10 s.", "Our DFT code, r²SCAN single point with band energies (4 atoms, 320 k-points, bands at 899 k-points): 4 s on 16 vCPUs (AMD EPYC).", "Our DFT code, HSE06 single point with band energies (4 atoms, 216 k-points, bands at 1 k-point): 10 s on 16 vCPUs (AMD EPYC).", "Our DFT code, r²SCAN DFPT permittivity and Born charges with their ground state (4 atoms, 108 k-points): 29 s on 4 vCPUs (AMD EPYC).", "Our DFT code, r²SCAN DFPT Γ-point phonons with their ground state (4 atoms, 108 k-points): 23 s on 4 vCPUs (AMD EPYC).", "pydefect, finite-size charge corrections, 14 runs: 2 to 3 s each on 4 vCPUs, summing to 29 s.", "Its runs, timed or not, include those on the perfect crystal, and the semilocal search for the defect's structures."]}}